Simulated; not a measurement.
{"film": "amorphous In–Ga–Zn oxide (In:Ga:Zn = 1:1:2)", "defect": "an oxygen vacancy", "method": "Plane-wave PAW DFT in VASP 6.6.1, with the potentials In_d, Ga_d_GW, Zn, O and H, at 450 eV, in a periodic amorphous cell of about 72 metal atoms, made self-consistent at the one k-point (¼, ¼, ¼). Each run begins with a rough one in PBEsol, which in a charged cell gives a BRMIX warning, as it starts from neutral atoms. Every run is a single point at a structure that r²SCAN relaxed in our DFT code, in a cell that a learned potential had quenched. A defect's structure is a minimum from a search about one site. It needn't be the lowest there, nor its charge the stable one. The cell has one defect for about 100 O, and a uniform background cancels any charge. Its O are matched to the perfect film's by the least movement, which also names any vacant site, and a distance from the defect is from the nearest of that site and its H. The O K edge is the absorption of X-rays by one O's 1s electron, in the dipole approximation, as the mean of three polarisations. The cell is made self-consistent, without spin, with a whole 1s electron or half of one taken from that O and from the cell, in the meta-GGA r²SCAN or LAK. With that density held, the empty levels are found at four special k-points. A line's energy is its level, plus the cost in total energy of the whole hole in the same functional, plus one constant for each method, which puts crystalline ZnO's highest peak at 537.6 eV, the median of seven published spectra, which span 1.1 eV. Lines are Gaussians, 1 eV wide at half height, and there are no vibrations or excitations of a second electron. Everything is for 528 to 548 eV. The edge is where the cross-section first reaches 0.25 Mb, the mean energy is weighted by it, and a peak is a maximum that stands out by 3% of the highest. An initial-state shift is the depth of r²SCAN's 1s level with no hole, less the mean in the perfect cell. For that, the levels of the half of the atoms that lie furthest from the defect are aligned with the perfect cell's. The O is the hydroxyl's, or at a vacancy the one within 4 Å whose level the vacancy changes most, up or down. It's compared with the O at the same site of the perfect film. A film's spectrum would be the mean over all its O. In, Ga and Zn count as bonded to O within 2.65, 2.35 and 2.5 Å, and to H within 2.45, 2.2 and 2.25, and H to O within 1.3.", "film's_making": "The film is modelled by 8 cubic, periodic and stoichiometric cells of 162 atoms, with no surface and no hydrogen of their own. A learned potential cooled each from a melt, at 30 K/ps from 1,900 to 700 K, at no pressure. Most compositions were cooled more slowly, but those like this one then tend to crystallise. r²SCAN relaxed the cells to zero pressure, though a cube keeps a shear stress of about 1 GPa, and aged them: it put a vacancy (neutral, and +2) or a proton at each O, or a hydride beside each metal atom, relaxed, undid that and relaxed again, and kept any form that was over 0.04 eV lower with no O–O or metal–metal bond. A wider search can still find lower ones. A sputtered or ALD film isn't made so, and its structure may differ.", "known_errors": "At three sites in r²SCAN with a whole hole, a 3×3×3 mesh in place of the four k-points changed the cross-section by 1% on average, and moved the edge and peaks by at most 0.1 eV, though a faint peak can come or go. No larger cell was tried, and no second code has repeated a spectrum.", "lab_check": "Six measured peaks of crystalline β-Ga₂O₃, In₂O₃ and Mg(OH)₂ were compared with our nearest ones. On the scale that we had fixed beforehand, from the highest peaks of ZnO and MgO, r²SCAN's with a whole hole were 1.0 eV off on average, or 30% of the peaks' spacing, which misses our bar of 15%. That matched different peaks of MgO, so after seeing the spectra we set the scale here on ZnO alone. On it the miss is 0.5 eV (15%) with a whole hole in either functional, which is no fresh test. Half a hole does as well on the oxides, but gives no separate first peak in the hydroxide. The heights weren't checked, and we found no measured spectrum of a film like these or of a defect.", "series": "O K edges: oxygen vacancies in amorphous In–Ga–Zn oxide (In:Ga:Zn = 1:1:2)", "cell": {"name": "cell 5, site 118", "atoms_with_no_defect": "In18 Ga18 Zn36 O90", "side_Å": 12.83, "film's_density_g/cm³": 5.67}, "charge": "0", "metals_about_the_vacant_site_in_the_perfect_film": "InGaZn", "atoms_within_4_Å_of_the_defect_or_described_below,_by_their_numbers_in_this_cell,_xyz_in_Å": "the vacant site: 0.00 0.00 0.00; Ga 22: -0.33 1.31 -0.34; In 0: -0.13 -1.48 -0.95; O 145: -1.01 1.60 1.42; Zn 61: -1.63 -0.41 1.67; O 128: 1.13 -2.17 0.62; O 89: -2.03 -1.68 0.24; O 124: -2.26 1.43 -0.93; O 74: 2.29 1.58 1.25; O 111: 0.46 3.05 -0.47; O 149: -0.36 -0.55 3.10; Zn 41: -2.85 -0.45 -1.45; O 122: -1.55 -1.19 -2.58; Zn 47: 1.09 -1.79 2.52; Ga 23: 3.25 1.50 -0.32; O 101: -3.35 0.49 1.74; In 1: -0.34 1.63 3.42; Zn 46: 1.41 3.37 1.21; O 160: 2.83 1.65 -2.14; O 131: -0.05 -3.59 -1.60", "O": "atom 145", "is": "the most changed O within 4 Å", "neighbours_(and_how_many_O_each_metal_has)": "Ga at 1.91 Å (3 O), Zn at 2.11 Å (4 O), In at 2.12 Å (5 O), In at 2.31 Å (6 O)", "from_the_defect_Å": 2.36, "in_the_perfect_film": "Ga at 1.87 Å (4 O), In at 2.09 Å (5 O), In at 2.21 Å (7 O), Zn at 2.44 Å (5 O)", "moved_from_there_Å": 0.51, "initial-state_shift_in_r²SCAN_eV": -0.34, "of_which_the_change_from_the_perfect_film_eV": 0.38, "absorption_in_the_perfect_film": {"cross-section_in_Mb_at_every_0.5_eV_from_528_eV": {"r²SCAN, whole hole": "0.00 0.00 0.00 0.00 0.01 0.04 0.12 0.28 0.43 0.55 0.61 0.53 0.45 0.48 0.66 0.79 0.84 0.93 0.97 0.97 0.97 0.98 0.85 0.67 0.59 0.57 0.52 0.45 0.39 0.37 0.36 0.33 0.32 0.33 0.34 0.31 0.30 0.30 0.29 0.28 0.29", "r²SCAN, half a hole": "0.00 0.00 0.00 0.01 0.04 0.10 0.20 0.32 0.45 0.59 0.59 0.47 0.41 0.50 0.63 0.71 0.79 0.88 0.98 1.10 1.27 1.27 1.08 0.91 0.85 0.81 0.71 0.59 0.53 0.50 0.44 0.41 0.41 0.42 0.38 0.36 0.36 0.34 0.33 0.32 0.33", "LAK, whole hole": "0.00 0.00 0.00 0.00 0.01 0.05 0.14 0.29 0.42 0.52 0.55 0.49 0.44 0.52 0.69 0.76 0.79 0.90 0.97 0.95 0.93 0.92 0.79 0.64 0.58 0.56 0.50 0.44 0.39 0.37 0.35 0.32 0.32 0.34 0.33 0.30 0.29 0.29 0.29 0.28 0.29"}, "peaks_in_eV_(and_Mb)": {"r²SCAN, whole hole": "532.9 (0.61), 538.3 (0.99)", "r²SCAN, half a hole": "532.7 (0.61), 538.2 (1.30)", "LAK, whole hole": "532.9 (0.55), 537.1 (0.97)"}, "edge_eV": {"r²SCAN, whole hole": 531.41, "r²SCAN, half a hole": 531.19, "LAK, whole hole": 531.36}, "mean_energy_eV": {"r²SCAN, whole hole": 538.51, "r²SCAN, half a hole": 538.79, "LAK, whole hole": 538.52}}, "absorption_with_the_defect": {"cross-section_in_Mb_at_every_0.5_eV_from_528_eV": {"r²SCAN, whole hole": "0.00 0.00 0.00 0.00 0.02 0.06 0.15 0.31 0.58 0.76 0.67 0.46 0.36 0.41 0.55 0.64 0.74 0.94 1.03 0.91 0.81 0.85 0.85 0.74 0.64 0.59 0.51 0.46 0.39 0.33 0.30 0.32 0.35 0.37 0.37 0.37 0.35 0.35 0.36 0.37 0.37", "r²SCAN, half a hole": "0.00 0.00 0.00 0.02 0.06 0.13 0.24 0.44 0.67 0.77 0.64 0.45 0.41 0.50 0.57 0.61 0.77 1.01 1.07 0.97 0.96 1.03 1.02 0.93 0.86 0.76 0.69 0.61 0.50 0.42 0.40 0.42 0.42 0.43 0.44 0.42 0.40 0.41 0.41 0.41 0.43", "LAK, whole hole": "0.00 0.00 0.00 0.00 0.02 0.08 0.17 0.35 0.60 0.71 0.59 0.43 0.37 0.43 0.54 0.60 0.72 0.93 1.00 0.86 0.78 0.82 0.80 0.68 0.61 0.57 0.49 0.43 0.38 0.33 0.31 0.32 0.34 0.35 0.36 0.36 0.35 0.35 0.36 0.36 0.37"}, "peaks_in_eV_(and_Mb)": {"r²SCAN, whole hole": "532.6 (0.77), 536.9 (1.03), 538.8 (0.87)", "r²SCAN, half a hole": "532.4 (0.77), 536.8 (1.09), 538.7 (1.05), 544.8 (0.44)", "LAK, whole hole": "532.4 (0.71), 536.8 (1.00), 538.7 (0.82)"}, "edge_eV": {"r²SCAN, whole hole": 531.35, "r²SCAN, half a hole": 531.04, "LAK, whole hole": 531.26}, "mean_energy_eV": {"r²SCAN, whole hole": 538.64, "r²SCAN, half a hole": 538.75, "LAK, whole hole": 538.62}}, "change_from_the_perfect_film_eV": {"edge": {"r²SCAN, whole hole": -0.06, "r²SCAN, half a hole": -0.15, "LAK, whole hole": -0.1}, "mean energy": {"r²SCAN, whole hole": 0.13, "r²SCAN, half a hole": -0.04, "LAK, whole hole": 0.1}}, "run_times": ["r²SCAN ground state, with core levels and field gradients, in VASP, 2 runs (161 to 162 atoms): 554 to 559 s each on 16 vCPUs (AMD EPYC, Intel Xeon).", "r²SCAN single point with a core hole, and its absorption at that density, in VASP, 2 runs (161 to 162 atoms): 2,514 to 3,616 s each on 16 vCPUs (AMD EPYC, Intel Xeon).", "r²SCAN single point with half a core hole, and its absorption at that density, in VASP, 2 runs (161 to 162 atoms): 2,031 to 2,482 s each on 16 vCPUs (AMD EPYC, Intel Xeon).", "LAK single point with a core hole, and its absorption at that density, in VASP, 2 runs (161 to 162 atoms): 2,063 to 2,463 s each on 16 vCPUs (AMD EPYC, Intel Xeon).", "LAK ground state, with core levels and field gradients, in VASP, 2 runs (161 to 162 atoms): 755 to 831 s each on 16 vCPUs (AMD EPYC)."]}